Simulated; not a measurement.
{"material": "amorphous Al₀.₉Si₀.₁O₁.₅₅ on Ge", "family": "amorphous insulators on silicon, germanium and other cubic channels", "design": {"channel": "Ge", "host": "Al", "guest": "Si", "share": 0.1, "nitrogen": 0}, "what": "one cell of amorphous Al₀.₉Si₀.₁O₁.₅₅", "formula": "Al44O76Si5", "method": "Quenched from the melt with the learned potential PET-MAD, which also gave the vibrations, and relaxed with its cell in r²SCAN (our DFT code). The gap with vibrations is from one snapshot, so its difference from the gap at rest is noisy. A gap is at Γ. It passes over one filled level for every 20 anions, and up to as many empty ones that are spread over fewer than ten atoms. Our DFT code is version 0.2.0, and VASP is version 6.6.1, in our patched build r10. PET-MAD gives forces in two ways, as the gradient of its energy and by a quicker direct prediction, which needn't agree with it. This cell was quenched with the gradient, and the glasses in the method's own check against measurements with the direct forces. The optical permittivity is from r²SCAN in VASP.", "check_against_measurements": {"summary": "This method failed its check, against internal photoemission from one group on 12 channels and photoemission from seven groups on silicon. Between channels, a change in the insulator's conduction edge over the channel's valence edge was 0.68 eV off (root mean square), where 0.5 was allowed and predicting no change gives 0.70. A change of insulator was 0.69 eV off for electrons, against 0.64, and 0.87 for holes, against 0.92. Without silica, both were about twice as far off as predicting no change. Against internal photoemission, the conduction edges of insulators other than silica lay 0.5 eV too low on silicon, on average, and 0.5 eV too high on germanium. Barriers for holes were 0.7 eV too high on average, and Al₂O₃'s and HfO₂'s on silicon 0.9 to 2.3 eV too high. Nine of the alloy channels weren't compared, SiGe among them. The channel's gap, which the barrier for electrons subtracts, is unchecked, as are the density, the permittivity and the bonds.", "properties": {}}, "caveats": ["By our own rule, a cell is partly crystallised if its cations' strongest Bragg peak is over half a perfect crystal's. Glassy ones have 0.15 to 0.4 of it, and some lie between.", "The hybrid's gaps of these glasses can miss those of real films by about 2 eV either way. Silica's is 9.9 eV against a measured 8.9 (Afanas'ev and Stesmans, 2000)."], "quench_ps": 13.8, "partly_crystallised": false, "density_g_cm3": 2.898, "optical_permittivity_zz": 2.61, "gap_ev": {"r2scan": 4.602, "hse06": 5.685, "dielectric_dependent_pbe0": 7.782, "dielectric_dependent_pbe0_with_vibrations": 7.485}, "cations": {"Al": {"anions_around": 4.591, "median_bond_angstrom": 1.813}, "Si": {"anions_around": 4.2, "median_bond_angstrom": 1.638}}, "largest_force_left_ev_angstrom": 0.029, "structure_from_learned_potential": {"lattice_angstrom": [[11.331, 0.0, 0.0], [0.0, 11.331, 0.0], [0.0, 0.0, 11.331]], "sites_fractional": [["O", 0.4218, 0.7494, 0.8727], ["O", 0.1775, 0.4491, 0.9282], ["O", 0.3254, 0.5546, 0.7708], ["O", 0.5149, 0.4206, 0.1926], ["O", 0.6789, 0.0971, 0.4512], ["O", 0.2355, 0.6669, 0.5999], ["O", 0.6896, 0.3231, 0.8239], ["Al", 0.5638, 0.3488, 0.9075], ["O", 0.3184, 0.7847, 0.1701], ["O", 0.415, 0.5712, 0.5342], ["O", 0.9974, 0.3055, 0.4966], ["O", 0.373, 0.3377, 0.6235], ["O", 0.1651, 0.5449, 0.1624], ["O", 0.3663, 0.1219, 0.7314], ["Al", 0.9485, 0.9094, 0.3674], ["O", 0.0895, 0.9575, 0.0124], ["Al", 0.3052, 0.126, 0.2564], ["Al", 0.8331, 0.2637, 0.8412], ["Si", 0.8264, 0.73, 0.861], ["Al", 0.3217, 0.6694, 0.4491], ["O", 0.7638, 0.7572, 0.1587], ["Al", 0.7608, 0.9717, 0.4992], ["Al", 0.1699, 0.5946, 0.0073], ["Al", 0.4109, 0.9786, 0.7048], ["Al", 0.5577, 0.1062, 0.0904], ["Si", 0.6338, 0.8238, 0.7056], ["Al", 0.8987, 0.2381, 0.1462], ["O", 0.9624, 0.7768, 0.4479], ["O", 0.1096, 0.2109, 0.9477], ["Al", 0.4866, 0.2892, 0.2842], ["Al", 0.8397, 0.4844, 0.9951], ["Al", 0.9392, 0.7233, 0.1355], ["O", 0.9219, 0.3818, 0.899], ["O", 0.8629, 0.433, 0.3191], ["Al", 0.5667, 0.5738, 0.5673], ["Si", 0.4302, 0.2464, 0.7155], ["Al", 0.3267, 0.3056, 0.4724], ["O", 0.5625, 0.8856, 0.2427], ["O", 0.6923, 0.0579, 0.1731], ["O", 0.8619, 0.192, 0.2989], ["Al", 0.6532, 0.3684, 0.1375], ["O", 0.5849, 0.258, 0.0324], ["Al", 0.7074, 0.9008, 0.2193], ["O", 0.6295, 0.465, 0.648], ["Si", 0.9212, 0.6446, 0.4131], ["O", 0.847, 0.2589, 0.6826], ["Al", 0.42, 0.8476, 0.2609], ["O", 0.5588, 0.6508, 0.234], ["O", 0.2348, 0.9779, 0.5282], ["O", 0.2646, 0.3154, 0.1585], ["Al", 0.2493, 0.4393, 0.2522], ["Al", 0.7022, 0.3322, 0.6533], ["O", 0.7026, 0.9114, 0.6219], ["Al", 0.213, 0.6904, 0.226], ["Al", 0.1445, 0.2416, 0.0996], ["O", 0.3497, 0.9865, 0.3137], ["O", 0.5779, 0.7237, 0.024], ["O", 0.1813, 0.7211, 0.3838], ["O", 0.3272, 0.5775, 0.011], ["Al", 0.4835, 0.532, 0.2977], ["O", 0.4059, 0.7966, 0.4189], ["O", 0.7033, 0.5295, 0.0964], ["Al", 0.9999, 0.2379, 0.6406], ["Al", 0.7367, 0.4767, 0.4125], ["O", 0.4223, 0.3153, 0.8421], ["O", 0.9458, 0.5585, 0.0803], ["O", 0.9167, 0.7811, 0.9669], ["O", 0.7904, 0.6155, 0.4519], ["Al", 0.0565, 0.0013, 0.1679], ["Al", 0.0738, 0.3472, 0.8725], ["O", 0.0219, 0.3314, 0.1478], ["O", 0.5316, 0.9861, 0.9992], ["O", 0.3335, 0.5876, 0.3056], ["O", 0.9606, 0.6335, 0.2761], ["O", 0.906, 0.9754, 0.5431], ["Al", 0.0141, 0.0758, 0.9336], ["O", 0.0859, 0.329, 0.7239], ["O", 0.1642, 0.7115, 0.8776], ["Al", 0.0798, 0.437, 0.4757], ["O", 0.9683, 0.8706, 0.2108], ["Al", 0.8747, 0.3034, 0.4048], ["O", 0.2884, 0.8866, 0.7331], ["O", 0.24, 0.1903, 0.3986], ["Al", 0.5468, 0.132, 0.5239], ["O", 0.5879, 0.7102, 0.6393], ["O", 0.5059, 0.4906, 0.9307], ["O", 0.0412, 0.9722, 0.7902], ["Al", 0.141, 0.0849, 0.4597], ["O", 0.5882, 0.5133, 0.4147], ["Al", 0.1584, 0.9668, 0.6726], ["O", 0.8002, 0.5956, 0.8892], ["O", 0.9595, 0.1061, 0.0992], ["Al", 0.2888, 0.7234, 0.7781], ["O", 0.1816, 0.1026, 0.1675], ["O", 0.0176, 0.5789, 0.5046], ["Al", 0.3062, 0.5076, 0.6254], ["O", 0.5659, 0.2166, 0.657], ["O", 0.7969, 0.337, 0.0813], ["O", 0.1081, 0.4347, 0.3279], ["O", 0.4484, 0.1608, 0.1971], ["O", 0.2203, 0.4261, 0.5253], ["O", 0.4655, 0.2201, 0.4323], ["O", 0.469, 0.0, 0.5567], ["O", 0.0881, 0.1115, 0.6055], ["Al", 0.7153, 0.1407, 0.3023], ["Al", 0.9468, 0.8966, 0.6764], ["O", 0.5325, 0.9109, 0.7679], ["Al", 0.0056, 0.4827, 0.2119], ["Al", 0.3638, 0.9398, 0.4586], ["O", 0.6463, 0.2751, 0.2717], ["Al", 0.0758, 0.8166, 0.9561], ["O", 0.7899, 0.9262, 0.3516], ["O", 0.1007, 0.7277, 0.0894], ["O", 0.6917, 0.8007, 0.8423], ["Al", 0.3394, 0.461, 0.8979], ["O", 0.0813, 0.8387, 0.6232], ["O", 0.8815, 0.7722, 0.7375], ["Si", 0.6543, 0.662, 0.1326], ["Al", 0.4617, 0.6349, 0.97], ["Al", 0.1044, 0.7238, 0.5238], ["O", 0.056, 0.02, 0.3463], ["O", 0.3708, 0.3849, 0.3456], ["Al", 0.5399, 0.8543, 0.9227], ["O", 0.7517, 0.341, 0.4933], ["O", 0.881, 0.1282, 0.8805]]}, "structure_after_r2scan": {"lattice_angstrom": [[11.637, 0.18, 0.148], [0.18, 10.904, -0.037], [0.148, -0.037, 11.491]], "sites_fractional": [["O", 0.4157, 0.7825, 0.8998], ["O", 0.1788, 0.4521, 0.9194], ["O", 0.3182, 0.5722, 0.7575], ["O", 0.5227, 0.4238, 0.2077], ["O", 0.677, 0.091, 0.4564], ["O", 0.2108, 0.6313, 0.5464], ["O", 0.6863, 0.3397, 0.8287], ["Al", 0.5608, 0.3718, 0.9221], ["O", 0.362, 0.7557, 0.1478], ["O", 0.4058, 0.571, 0.5317], ["O", 0.9965, 0.2979, 0.5011], ["O", 0.3833, 0.345, 0.6247], ["O", 0.1898, 0.5353, 0.1501], ["O", 0.3706, 0.1285, 0.7355], ["Al", 0.9445, 0.9055, 0.3623], ["O", 0.0706, 0.9601, 0.0001], ["Al", 0.3117, 0.1253, 0.2464], ["Al", 0.8305, 0.2706, 0.846], ["Si", 0.8196, 0.7303, 0.8568], ["Al", 0.3141, 0.6639, 0.4337], ["O", 0.7655, 0.7617, 0.1496], ["Al", 0.7557, 0.9574, 0.494], ["Al", 0.1422, 0.6055, 0.9975], ["Al", 0.4, 0.9746, 0.7046], ["Al", 0.5726, 0.1175, 0.0978], ["Si", 0.6231, 0.8287, 0.7076], ["Al", 0.9058, 0.2505, 0.1725], ["O", 0.9576, 0.7565, 0.4146], ["O", 0.1065, 0.2153, 0.9621], ["Al", 0.4959, 0.2853, 0.2992], ["Al", 0.8509, 0.4892, 0.0051], ["Al", 0.9536, 0.7293, 0.1308], ["O", 0.9234, 0.3823, 0.9046], ["O", 0.854, 0.4561, 0.3727], ["Al", 0.5465, 0.5836, 0.5709], ["Si", 0.4363, 0.2538, 0.72], ["Al", 0.3283, 0.2898, 0.4786], ["O", 0.576, 0.9013, 0.248], ["O", 0.7079, 0.0678, 0.1698], ["O", 0.8629, 0.2004, 0.3145], ["Al", 0.6616, 0.3732, 0.151], ["O", 0.5983, 0.2742, 0.0391], ["Al", 0.717, 0.908, 0.2113], ["O", 0.6513, 0.4819, 0.6276], ["Si", 0.9017, 0.6129, 0.3989], ["O", 0.8473, 0.2551, 0.6916], ["Al", 0.4479, 0.8311, 0.2545], ["O", 0.5596, 0.6681, 0.2324], ["O", 0.2401, 0.9586, 0.5196], ["O", 0.2673, 0.2917, 0.1717], ["Al", 0.2667, 0.4314, 0.255], ["Al", 0.7, 0.328, 0.6631], ["O", 0.6937, 0.9066, 0.6177], ["Al", 0.2284, 0.6921, 0.2045], ["Al", 0.1465, 0.232, 0.1097], ["O", 0.3573, 0.9737, 0.2997], ["O", 0.5766, 0.7347, 0.0265], ["O", 0.1869, 0.7305, 0.3522], ["O", 0.2951, 0.6228, 0.9716], ["Al", 0.4969, 0.5444, 0.3038], ["O", 0.4129, 0.7833, 0.4066], ["O", 0.7069, 0.5341, 0.1003], ["Al", 0.9988, 0.2248, 0.6424], ["Al", 0.7238, 0.4876, 0.474], ["O", 0.4339, 0.3343, 0.841], ["O", 0.9817, 0.565, 0.0544], ["O", 0.9078, 0.7905, 0.9536], ["O", 0.7797, 0.6388, 0.467], ["Al", 0.0623, 0.9893, 0.1666], ["Al", 0.0752, 0.3474, 0.8752], ["O", 0.0304, 0.3362, 0.161], ["O", 0.5482, 0.0016, 0.0016], ["O", 0.3441, 0.5797, 0.297], ["O", 0.9468, 0.6125, 0.2561], ["O", 0.8978, 0.9554, 0.5306], ["Al", 0.9992, 0.0997, 0.967], ["O", 0.0799, 0.3053, 0.7337], ["O", 0.1366, 0.7225, 0.8717], ["Al", 0.0863, 0.4246, 0.4717], ["O", 0.9581, 0.8757, 0.203], ["Al", 0.8684, 0.3076, 0.4268], ["O", 0.2802, 0.8784, 0.7333], ["O", 0.2458, 0.174, 0.398], ["Al", 0.5496, 0.1225, 0.5341], ["O", 0.5623, 0.7165, 0.6509], ["O", 0.478, 0.5105, 0.9612], ["O", 0.0318, 0.9367, 0.767], ["Al", 0.1447, 0.069, 0.4529], ["O", 0.587, 0.5274, 0.4226], ["Al", 0.1531, 0.9384, 0.6542], ["O", 0.7972, 0.5957, 0.9007], ["O", 0.9694, 0.1161, 0.1208], ["Al", 0.2882, 0.7306, 0.8277], ["O", 0.1888, 0.0824, 0.1636], ["O", 0.0068, 0.5639, 0.4893], ["Al", 0.2927, 0.5085, 0.6158], ["O", 0.5702, 0.2171, 0.6637], ["O", 0.8102, 0.3477, 0.1026], ["O", 0.1264, 0.4415, 0.3275], ["O", 0.4593, 0.1623, 0.2023], ["O", 0.2134, 0.3934, 0.538], ["O", 0.4692, 0.2095, 0.4422], ["O", 0.4622, 0.9916, 0.5576], ["O", 0.0825, 0.0902, 0.5968], ["Al", 0.7246, 0.1337, 0.3114], ["Al", 0.9445, 0.8678, 0.6526], ["O", 0.5269, 0.9236, 0.7712], ["Al", 0.0454, 0.4929, 0.2002], ["Al", 0.3709, 0.9357, 0.4468], ["O", 0.6507, 0.2715, 0.2802], ["Al", 0.0419, 0.8484, 0.8969], ["O", 0.7913, 0.9384, 0.3426], ["O", 0.1125, 0.7357, 0.1058], ["O", 0.6874, 0.8038, 0.837], ["Al", 0.3357, 0.4837, 0.8894], ["O", 0.0766, 0.8183, 0.5899], ["O", 0.8746, 0.7552, 0.7298], ["Si", 0.6555, 0.6728, 0.1279], ["Al", 0.4303, 0.6741, 0.017], ["Al", 0.0923, 0.7063, 0.4806], ["O", 0.0593, 0.0073, 0.3432], ["O", 0.3695, 0.3706, 0.3529], ["Al", 0.5445, 0.8675, 0.9248], ["O", 0.7425, 0.3231, 0.5089], ["O", 0.8756, 0.1316, 0.8976]]}, "run_times": ["r²SCAN and HSE06 on the channel's crystal in our DFT code (8 atoms): 44 s on 16 vCPUs (Intel Xeon).", "melt and quench of the insulator on the channel with PET-MAD, 10 runs (257 atoms): 643 to 1,427 s each on 16 vCPUs (AMD EPYC, Intel Xeon).", "r²SCAN relaxation of the stack in our DFT code, 10 runs (257 atoms): 237 to 560 s each on 16 vCPUs (AMD EPYC, Intel Xeon).", "melt, quench and vibrations of the glass with PET-MAD, on its energy's gradient, 6 runs (125 atoms): 4,463 to 4,611 s each on 4 vCPUs (AMD EPYC).", "r²SCAN relaxation of the glass in our DFT code, 6 runs (125 atoms): 143 to 1,448 s each on 16 vCPUs (AMD EPYC, Intel Xeon).", "levels of the glass in our DFT code, once with HSE06 and twice with dielectric-dependent PBE0, 6 runs (125 atoms): 157 to 767 s each on 16 vCPUs (AMD EPYC, Intel Xeon)."]}